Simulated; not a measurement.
{"property": "charge levels of a point defect", "host": "cuprite Cu₂O", "formula": "Cu2O", "space_group": "Pn-3m", "defect": "N on a site of O", "symbol": "N_O", "method": "The defects' values and the gaps are calculated by DFT, and not measured. The main ones are the hybrid HSE06's, with r²SCAN's beside them where those were obtained. The program is the DFT code, a plane-wave PAW code, at 420 eV, with one mean-value k-point in each supercell. In every functional the cell is held at r²SCAN's lattice, and the host's sites and the distances between them are r²SCAN's. At each charge r²SCAN relaxed many starts in the small cell (sites, bonds made or broken, spins and random moves), and the best of those in the main cell. HSE06 then relaxed the best few at the charges that might be stable, with further starts where a carrier might settle on one atom. Charged cells have Kumagai and Oba's correction (Phys. Rev. B 89, 195205), by our own code, with the static permittivity. Band edges are the perfect crystal's in the same functional, a hybrid's from a coarse mesh plus r²SCAN's change to a fine one, and they aren't shifted to the measured gap. As a check of the size, r²SCAN's lowest structures were relaxed again in the large cell. There is no spin–orbit coupling, dispersion term or vibrational energy. Each run's spin is collinear and fixed. Open shells with no net spin were tried only on dangling bonds in a covalent crystal, or where some moments had turned over by themselves. Holes on separate anions were mostly tried only with parallel spins, so their net spin is undecided.", "known_error": "Against 60 measured levels of pairs, most of them in Si and none a deep one in an oxide, this method's HSE06 missed by 0.09 eV on average and by at most 0.42, so close levels or spins may be in the wrong order, and 14 of the 60 came out metastable or at or beyond a band's edge. Against 18 measured binding energies HSE06 missed by 0.21 eV on average and by at most 0.74, nearly always binding too strongly. Other functionals' values weren't checked against measurements. Levels in wide-gap oxides and nitrides are probably less sure, since they move with the share of exact exchange. The large cell moved about 95% of r²SCAN's levels and bindings by 0.09 eV or less, though it tends to move a layered host's further. Searching 61 defects again, with three times the random moves, found a lower state in HSE06 for 5 of them, by 0.2 to 0.5 eV, and at 7 of 183 stable charges.", "definitions": "Each charge has the lowest sites, shape and spin that were found for it, so a level may join states on unlike sites. Levels are thermodynamic. Stable charges, structures and unlabelled values are HSE06's. A level at or just beyond an edge is of a localised state, and may lie inside the real gap, above all where HSE06's is too narrow. Another functional's values are for the same charges, from its own valence band, and may lie outside its own gap. They're left out where no such state was obtained in it, or its lowest isn't counted. A state isn't counted if a carrier has over 30% of its weight spread on the far half of the atoms, so shallow, hydrogen-like levels are missing, and such a donor or acceptor shows as charged across the gap. Nor is one in which the host breaks down at an extreme charge, by joining its anions with more holes than the parts bring or by further atoms leaving their sites, though most that have a milder charge's shape do count, as do most pairs with v_O at +2. Such states weren't searched in full. A state's energy is its cell's less the perfect cell's, with its electrons exchanged at the valence band's top and no reservoir for its atoms. Its nearest atoms are in Å from its middle. An atom's moment is the spin in its share of the cell, which can be a neighbour's dangling bond's. A small v is a vacancy.", "notes_with_values_in_HSE06_unless_they_name_another_method": [], "band_gap_eV": {"HSE06": 2.03, "r2SCAN": 0.79}, "stable_charges_in_HSE06": [1, 0, -1], "charge_transition_levels": [{"transition": "(+1/0)", "above_valence_band_eV": {"HSE06": 0.04}, "below_conduction_band_in_HSE06_eV": 1.99}, {"transition": "(0/-1)", "above_valence_band_eV": {"HSE06": 0.62, "r2SCAN": 0.25, "r2SCAN_in_the_large_cell": 0.23}, "below_conduction_band_in_HSE06_eV": 1.41}], "states": [{"method": "HSE06", "charge": 1, "stable_for_fermi_levels_eV": [0.0, 0.04], "net_spin_μB": 2, "structure": "One N lies on a 4-fold site of O, with 4 Cu at 1.80 Å. Its largest moments, in μB, are 0.25 on N, 0.21 on Cu, 0.21 on Cu, 0.15 on Cu and 0.15 on Cu.", "energy_eV": {"HSE06": 184.038}, "of_which_Kumagai_Oba_correction_eV": 0.154, "nearest_atoms": ["N 0.00 0.00 0.00", "Cu 1.05 -1.03 -1.04", "Cu -1.03 1.05 -1.04", "Cu -1.03 -1.05 1.04", "Cu 1.05 1.03 1.04"]}, {"method": "HSE06", "charge": 0, "stable_for_fermi_levels_eV": [0.04, 0.62], "net_spin_μB": 1, "structure": "One N lies on a 4-fold site of O, with 4 Cu at 1.80 Å. Its largest moments, in μB, are 0.17 on N, 0.16 on Cu and 0.13 on Cu.", "energy_eV": {"HSE06": 184.083}, "of_which_Kumagai_Oba_correction_eV": 0, "nearest_atoms": ["N 0.00 0.00 0.00", "Cu -1.01 1.09 -1.02", "Cu 1.01 1.08 1.04", "Cu -1.03 -1.01 1.08", "Cu 1.05 -1.02 -1.05"], "next_state_found": {"method": "HSE06", "higher_by_eV": {"HSE06": 0.46}, "net_spin_μB": 1, "structure": "One Cu lies between the sites, with 2 O at 1.95 to 1.96 Å, 1 N at 2.03 Å and 2 Cu at 2.44 Å. One N lies 0.48 Å from a 4-fold site of O, with 5 Cu at 1.83 to 2.03 Å. A 2-fold site of Cu is empty, 1.02 Å from the Cu and 3.04 Å from the N. Those two atoms are 2.03 Å apart. Its largest moments, in μB, are 0.38 on Cu and 0.13 on N."}}, {"method": "HSE06", "charge": -1, "stable_for_fermi_levels_eV": [0.62, 2.03], "net_spin_μB": 0, "structure": "One N lies on a 4-fold site of O, with 4 Cu at 1.81 Å.", "energy_eV": {"HSE06": 184.701}, "of_which_Kumagai_Oba_correction_eV": 0.2, "nearest_atoms": ["N 0.00 0.00 0.00", "Cu 1.04 -1.05 -1.04", "Cu 1.04 1.05 1.04", "Cu -1.04 1.04 -1.05", "Cu -1.04 -1.04 1.05"]}], "search": {"charges_tried": [-3, -2, -1, 0, 1, 2, 3], "r2SCAN_relaxations_in_the_small_cell": 278, "r2SCAN_relaxations_in_the_main_cell": 11, "HSE06_relaxations": 4}, "host_crystal": {"lattice": "relaxed in r²SCAN", "primitive_cell_Å": ["4.2457 0.0000 0.0000", "0.0000 4.2457 0.0000", "0.0000 0.0000 4.2457"], "atoms_Å": ["Cu 0.0000 0.0000 0.0000", "Cu 0.0000 2.1228 2.1228", "Cu 2.1228 2.1228 0.0000", "Cu 2.1228 0.0000 2.1228", "O 1.0614 1.0614 1.0614", "O 3.1842 3.1842 3.1842"], "static_permittivity_in_r2SCAN_xx_yy_zz": [9.2, 9.2, 9.2], "supercells": {"small": {"atoms": 72, "nearest_image_Å": 10.4}, "main": {"atoms": 120, "nearest_image_Å": 12.7, "matrix": [[-2, 1, 2], [2, -2, 1], [2, 1, 2]], "k_point": [0.23, -0.23, 0.25]}, "large": {"atoms": 240, "nearest_image_Å": 15.9}}}, "run_times": ["search of many r²SCAN relaxations, four at a time, in the small cell, 7 runs (72 atoms): 437 to 1,581 s each on 16 vCPUs (AMD EPYC).", "r²SCAN relaxation, in the main cell, 12 runs: 57 to 180 s each on 8 vCPUs (AMD EPYC).", "HSE06 band edges, in the primitive cell (6 atoms): 10 s on 32 vCPUs (AMD EPYC).", "r²SCAN band edges, in the primitive cell, 2 runs (6 atoms): 4 to 7 s each on 32 vCPUs (AMD EPYC).", "HSE06 relaxation, in the main cell, 5 runs: 5 to 18 s each on one H100.", "r²SCAN relaxation, in the large cell, 4 runs: 5 to 9 s each on one H100."]}